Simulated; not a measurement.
{"formula": "Ba4TiSn3Si12O36", "space_group": "P312", "property": "spin–orbit splittings at the band edges", "method": {"name": "r²SCAN with spin–orbit coupling", "program": "dft", "known_error": "In our tests on 11 semiconductors with no atom heavier than tellurium, r²SCAN's split-off energies were typically 5% under the measured ones (in Carrier and Wei, arXiv:cond-mat/0403409), while its gaps are usually too narrow, and its spin splittings have had only one test against measurement (Sakano et al., arXiv:1205.3005)."}, "notes": ["The bands, and so the gap, were made self-consistent with spin–orbit coupling, with no atom moved.", "But for a few atoms, the crystal's cell is nearly 2 copies of a smaller one. The smaller cell's bands and phonon branches are folded into this one's zone, so a gap may be direct, or a state or mode lie at Γ, only by that folding.", "Coordinates of k are in the reciprocal axes of the conventional cell.", "The remaining notes are on the crystal's structure and ground state.", "In a wide-gap oxide of Ti, V, Nb, Ta, Mo or W, the gap in r²SCAN is typically 0 to 15% below the measured edge of absorption, by our tests."], "structure": {"cell": {"a": 6.728, "c": 19.732}, "sites": [["Ba", "1a", 0, 0, 0], ["Ba", "1b", 0, 0, 0.5], ["Ba", "2g", 0, 0, 0.2483], ["Ti", "1c", "1/3", "2/3", 0], ["Sn", "1d", "1/3", "2/3", 0.5], ["Sn", "2h", "1/3", "2/3", 0.2488], ["Si", "6l", 0.4491, 0.0478, 0.1224], ["Si", "6l", 0.4469, 0.0498, 0.6257], ["O", "6l", 0.0848, 0.4112, 0.1914], ["O", "6l", 0.0874, 0.4095, 0.5575], ["O", "6l", 0.088, 0.4088, 0.6937], ["O", "6l", 0.0986, 0.4217, 0.0558], ["O", "6l", 0.4167, 0.1389, 0.3742], ["O", "6l", 0.4156, 0.1412, 0.8788]], "relaxed_in": "r²SCAN", "starting_structure": "a calculated one from the Materials Project"}, "values": {"r²SCAN_gap_without_the_coupling_eV": 3.94, "r²SCAN_gap_with_the_coupling_eV": 3.94, "valence_top_at": "near k = (0.36, 0.28, 0.06)", "conduction_bottom_at": "Γ", "valence_spin_splitting_meV": 5, "conduction_spin_splitting_meV": 0, "conduction_spin_splitting_coefficient_α_eV_Å": "under 0.05"}, "ground_state": {"method": "r²SCAN", "program": "dft", "energy_above_hull_meV_per_atom": 0, "magnetic_order": "none"}, "notes_on_the_results": {"notes": ["Without the coupling, the conduction edge at Γ has three levels within 48 meV. With it, the second pair of levels there lies 42 meV higher than the first, and the third 65 meV higher. The closest fit to one threefold level has a split-off energy of 30 meV, with the reverse of the coupling's sign in p orbitals. That doesn't count as a value, since unrelated levels can fit so small an energy by chance.", "Without the coupling, the valence edge isn't a threefold level that lies clear of the other bands, so it gets no split-off energy.", "Spins at the valence edge: the band's two branches lie 5.2 meV apart. The edge is a valley away from the k-points at which time reversal makes them meet, so it has no linear coefficient.", "Spins at the conduction edge: the band's two branches lie within 1 meV of each other. Near Γ they have no splitting that is linear in k, or one with a coefficient under 0.05 eV Å."]}, "run_times": {"this_property": ["r²SCAN+SOC single point with band energies (56 atoms, 12 k-points, with a search for the band edges over many further k-points): 4.2 min on 16 vCPUs (AMD EPYC)."]}}